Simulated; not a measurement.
{"formula": "YPt2Si2", "space_group": "P4/nmm", "property": "optical response and colour of a metal", "method": {"name": "r²SCAN", "program": "dft", "known_error": "In our tests on 21 metals, its reflectance near 633 nm missed the measured one by 4 percentage points in the median, but by 19 to 28 in copper, TiN and AuAl₂, and in an earlier test by 38 in VN."}, "notes": ["The spectrum is that of independent particles, without local fields or spin–orbit coupling. The free electrons' damping isn't calculated, but taken as 0.1 eV. The transitions between bands are smeared by 0.1 eV, and their lifetimes, which would smooth peaks and dips, are left out.", "A reflectance is a flat surface's at normal incidence, and the colour is that of its mirror reflection in daylight. They and ε are means over polarisations. The film is free-standing and has that mean ε, and the sunlight is AM1.5G. The sphere is far smaller than the wavelength, and a value for a range is a mean over photon energy. The dip is the lowest clear local minimum from 390 to 750 nm, and its place is only rough.", "The lowest plasmon is taken as the first energy at which ε₁ rises through zero with an ε₂ under 2, or under 5 if that zero is sharp. The strongest peak of energy loss can lie far higher. Over 8 eV ε₁ often grazes zero, so the plasmon can be many eV wide, and another zero could have counted. Its energy hasn't been tested against measurement."], "values": {"unscreened_plasma_energy_of_free_electrons_eV": 5.05, "least_unscreened_plasma_energy_over_polarisations_eV": 3.98, "polarisation_of_plasmon_and_onset": "across c", "lowest_plasmon_eV": 18.54, "interband_onset_eV": null, "reflectance_percent": {"450 nm": 36, "550 nm": 42, "633 nm": 46, "650 nm": 49}, "permittivity_at_633_nm": {"ε1": -2.2, "ε2": 10}, "dip_in_reflectance": {"wavelength_nm": 460, "reflectance_percent": 35}, "interband_ε2": {"0.5 eV": 42, "0.75 eV": 22, "1 eV": 19, "1.25 eV": 21, "1.5 eV": 17, "2 eV": 9.7, "3 eV": 10, "5 eV": 8.4}, "plasmonic_quality_−ε1/ε2_at_633_nm": 0.21, "colour_CIELAB": {"L*": 71, "a*": 0, "b*": 6, "C*": 6}, "sunlight_absorbed_by_an_opaque_piece_percent": 44, "daylight_through_a_10_nm_film_percent": 40, "width_of_hyperbolic_range_eV": 0.0, "absorption_of_a_small_sphere_in_water_um2_per_um3": {"400 to 700 nm": 20, "700 to 1350 nm": 7.9}, "mean_interband_ε2_from_800_to_2500_nm": 22}, "structure": {"origin_choice": 2, "cell": {"a": 4.171, "c": 9.857}, "sites": [["Y", "2c", 0.25, 0.25, 0.253], ["Pt", "2a", 0.75, 0.25, 0], ["Pt", "2c", 0.25, 0.25, 0.6243], ["Si", "2b", 0.75, 0.25, 0.5], ["Si", "2c", 0.25, 0.25, 0.8663]], "relaxed_in": "r²SCAN", "starting_structure": "a calculated one from the Materials Project"}, "ground_state": {"method": "r²SCAN", "program": "dft", "energy_above_hull_meV_per_atom": 0, "magnetic_order": "none"}, "notes_on_the_results": {"notes": ["The free electrons' plasma energy is 5.05 eV (5.5 across c and 4.0 along c). The plasmon is given for light polarised across c, where the crystal conducts best. That polarisation's ε₁ first rises through zero at 1.97 eV, but with an ε₂ of 8.5 that is too damped to count as a plasmon. The lowest zero that is sharp, or has little loss, is the plasmon at 18.54 eV.", "For light polarised across c, the ε₂ of the transitions between bands is already over 1 at 0.3 eV, the lowest energy that is looked at, so no onset is given. A clear window, in which it stays under 1 just above the plasmon, is looked for only where the plasmon lies under 5 eV.", "At 633 nm, by axis, ε is −0.22 + 8.6i across c and −6.2 + 14i along c. Depending on the polarisation, it reflects 40% across c and 59% along c, a contrast of 18 points by the unrounded values.", "The absorption of a small sphere of it in water has no strong, clear peak between 0.5 and 5 eV, but rises to 50 μm² per μm³ by 5 eV. The sphere's plasmon needs ε₁ near −3.5 and a small ε₂.", "From 5.37 eV to 6.60 eV, ε₁ is negative for one polarisation and positive for another, and that is the widest of several such stretches. But to count as hyperbolic it has to be larger in size than ε₂ in both, and no such range is 0.05 eV wide. Within that stretch it comes nearest at 5.68 eV, where ε is 1.3 + 6.7i across c and −1.5 + 7.7i along c."]}, "run_times": {"this_property": ["r²SCAN single point with independent-particle optics (10 atoms, 384 k-points, 81 empty bands): 9.4 min on 4 vCPUs (AMD EPYC)."]}}